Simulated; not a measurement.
{"formula": "LaCo2Ru", "space_group": "R-3m", "property": "Bader charges", "method": {"name": "r²SCAN, with Bader's analysis of the density", "program": "our DFT code", "known_error": "In our tests on over 100 crystals, our DFT code's and VASP's mean charges of an element differed by 0.01 e in the median, and by about 0.3 e at most, in perchlorates, where our DFT code's match a calculation with all the electrons."}, "notes": ["A Bader charge is not an oxidation state: in a salt it's usually smaller, and in an alloy it also counts how the atoms share the space.", "Our own script averages the atoms' charges, and gives any maximum of the density on a bond between two like atoms of a non-metal or metalloid to those atoms.", "Electrons between the atoms, as in an electride, count as an atom's unless the density has a maximum there.", "The remaining notes are on the crystal's structure and ground state.", "r²SCAN puts the magnetic metals Cr, Fe and Co too low in energy beside many of their compounds, so one that has been made can seem unstable, most of all where that element is among its competing phases.", "r²SCAN can give a metal moments that are too large, or that the real one lacks, and can choose the wrong order."], "values": {"mean_charges_e": {"La": 1.49, "Co": -0.33, "Ru": -0.82}, "mean_basin_volumes_Å3": {"La": 23.1, "Co": 15.1, "Ru": 22.5}}, "structure": {"cell": {"a": 4.18, "c": 15.049}, "sites": [["La", "3a", 0, 0, 0], ["Co", "6c", 0, 0, 0.1873], ["Ru", "3b", 0, 0, 0.5]], "relaxed_in": "r²SCAN", "starting_structure": "a calculated one from the Alexandria database"}, "ground_state": {"method": "r²SCAN", "program": "our DFT code", "energy_above_hull_meV_per_atom": 103, "magnetic_order": "antiferromagnetic"}, "run_times": {"this_property": ["Our DFT code, r²SCAN single point with Bader charges (8 atoms, 1,728 k-points, spin-polarised): 37 s on 16 vCPUs (AMD EPYC)."]}}